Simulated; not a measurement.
{"formula": "Ga2O3", "crystal": "β-Ga2O3", "space_group": "C2/m", "property": "how much a point defect lowers the lattice thermal conductivity", "of": {"defect": "Rh on Ga's site", "site": "4i (0.3412, 0, 0.1853)", "charge": 0, "unpaired_electrons": 0, "guest's_distance_from_that_site_in_r²SCAN_Å": 0.08, "masses_amu": {"Rh": 102.9, "Ga": 69.7}, "1e20_per_cm3_as_percent_of_the_atoms": 0.11}, "series": ["Defects on Ga's site in β-Ga2O3, at a charge of 0, as scatterers of heat", "Rh on Ga's site in β-Ga2O3, at each charge, as a scatterer of heat", "Rh on Ga's site in different crystals, at a charge of 0, as a scatterer of heat"], "method": {"programs": "VASP 6.6.1 for the forces, phono3py 4.13 for three-phonon scattering and the Boltzmann equation, FourPhonon 1.3 for four-phonon scattering, and our own scripts for the sum over the three lowest branches, isotope scattering (by Tamura's formula), relaxations, force constants and T-matrix", "steps": ["The defect's spin and starting structure were taken from a separate search of ours in VASP, among several structures. By that search's energies in r²SCAN, set against HSE06's band edges, this is its stable charge for Fermi levels from 1.81 to 4.2 eV above the valence-band top, in a gap of 4.2 eV.", "It was relaxed in r²SCAN in supercells of 90 and 160 sites, and from r²SCAN's structure in HSE06 and in PBEsol in 90, each at that method's own lattice constants. Its distances and stretching constants are given for the large supercell in r²SCAN, and for the small one in the other two.", "In each of those, force constants were calculated for the guest and its first neighbours, and for any far-moved or spin-bearing atoms and their neighbours, by moves of ±0.02 Å, with symmetry used for equivalent atoms. In r²SCAN's small supercell that was done for the nearest 16 atoms, out to about the second neighbours, and every method takes the outer ones' part from there. HSE06 and PBEsol take the change from the small supercell to the large one from r²SCAN. Further out, to about 9 Å, the change in the force constants comes from the defect's strain and the pure crystal's third-order constants.", "Each phonon's rate of scattering is the T-matrix's, which holds to all orders for one defect in an endless crystal (after Mingo and others, 2010). It's averaged over the defect's orientations, multiplied by the concentration, and added to the phonon's other rates. A rate that is given for a frequency is a weighted mean over the phonons within about 12% of it, each scaled to it as the fourth power (or within about 20% and as the square, for the pure crystal's). So near a sharp resonance it can be far from the rate at that very frequency. Mass and bonds interfere, so their separate parts don't add up to the whole. A resonance here is a frequency at which one scattering channel's phase shift rises through an odd multiple of π/2, where that channel scatters as strongly as it can. It may be sharp or very broad, and is counted only if the shift goes on by at least 0.1π before it falls back. The shifts are found with the crystal's spectrum smoothed over about 0.2% of its highest frequency, so a resonance that needs a sharper feature of that spectrum, such as a flat band's edge, isn't counted. In 200 tests on coarser grids of frequencies and wavevectors, 96% gave the same result within 3%. In the others the lowest resonance moved by up to 60%, or was found on only one grid.", "The pure crystal was relaxed in each method, at 0 K and with no thermal expansion. HSE06's was relaxed in r²SCAN with the hybrid's change in the forces and stress added, as found in a supercell of 90 atoms.", "Its harmonic force constants come from moving each atom by ±0.02 Å, in r²SCAN in a supercell of 160 atoms. HSE06's and PBEsol's are those, plus the method's own difference from r²SCAN in 90 atoms. Each supercell has one k-point, away from Γ, and a cutoff of 420 eV. The dipoles' long-range part has VASP's Born charges in PBEsol, and the electronic permittivity in r²SCAN from our DFT code. It's multiplied by 1.05 in HSE06 and 0.91 in PBEsol, as fitted to their distant force constants.", "Its third- and fourth-order constants were fitted to the forces in small, randomly shaken supercells, in r²SCAN and in PBEsol. HSE06 has no fit of its own. It takes r²SCAN's, with the third order multiplied by 0.99, the ratio of the two methods' cubic forces in one shaken supercell.", "The conductivity is the lattice's alone, with three-phonon, four-phonon and natural isotope scattering, and is a mean over directions unless one is named. Relaxation times were summed over a mesh of 2,990 wavevectors, except in the three lowest branches, which our own script summed over 6,000 distinct ones that crowd towards Γ. There the three- and four-phonon rates are interpolated, with the three-phonon ones near Γ calculated on meshes two and four times as fine. For longer waves than were calculated, both are taken to fall as the square of the frequency. What the full solution of the Boltzmann equation adds to the relaxation times' result was taken from a mesh of 126 wavevectors, and the tunnelling between branches was added."], "known_error": "This method missed our pass mark against measurements at 300 K. For 11 impurities that give few free carriers, r²SCAN's added thermal resistivity is typically off by a factor of 1.6, either way, where the mark was 1.5. The worst three are off by 2.5 to 3, and the conductivity itself typically by 22%. Of 21 pairs of their samples that differ clearly, 15 are in the right order. A twelfth impurity gave no result. No oxide is in that check. The change in the force constants is cut off beyond the nearest atoms, in every method alike. Against r²SCAN's own forces for a frozen sound wave, on ten dopants, that put the bonds' part of the scattering off by about 10% in the middle of the acoustic band, and by a typical factor of 1.5 (2.7 at worst) at the lowest frequencies tested, either way. Against published calculations of 12 defects, r²SCAN's added resistivity is within 40% for nine. For three shallow dopants it's about two to four times smaller than theirs, which we haven't explained."}, "results": {"r²SCAN": {"mean_conductivity_at_300_K_W_per_m_K": {"pure": 19.0, "1e17 per cm³": 19.0, "1e18 per cm³": 19.0, "1e19 per cm³": 19.0, "1e20 per cm³": 18.4, "1e21 per cm³": 14.8}, "defects_per_cm3_that_lower_it_by": {"a tenth": 3.4e+20, "half": "over 1e21"}, "with_1e20_defects_per_cm3": {"fall_at_300_K_percent": 3.4, "added_thermal_resistivity_at_300_K_m_K_per_kW": 1.9, "conductivity_at_300_K_with_part_of_the_scattering_W_per_m_K": {"the change of mass alone": 18.6, "the change of the bonds alone": 18.3}, "other_conductivities_W_per_m_K": {"along a, at 300 K": {"pure": 14.1, "with_defects": 13.7}, "along b, at 300 K": {"pure": 24.5, "with_defects": 23.4}, "across a and b, at 300 K": {"pure": 18.6, "with_defects": 18.0}, "at 200 K": {"pure": 32.5, "with_defects": 30.6}, "at 400 K": {"pure": 13.6, "with_defects": 13.3}, "at 600 K": {"pure": 8.71, "with_defects": 8.58}, "with boundaries that limit free paths to 20 nm, at 300 K": {"pure": 6.17, "with_defects": 5.97}, "with boundaries that limit free paths to 100 nm, at 300 K": {"pure": 10.2, "with_defects": 9.78}, "with boundaries that limit free paths to 1000 nm, at 300 K": {"pure": 15.0, "with_defects": 14.4}}, "below_which_half_of_the_heat_is_carried_by_relaxation_times_at_300_K": {"frequency_THz": {"pure": 2.3}, "free_path_nm": {"pure": 79}}, "mean_scattering_rates_of_phonons_at_300_K_per_ns": {"1 THz": {"by_the_defects": 0.1, "by_their_mass_alone": 0.019, "by_their_bonds_alone": 0.082, "in_the_pure_crystal": 16}, "1.5 THz": {"by_the_defects": 0.46, "by_their_mass_alone": 0.11, "by_their_bonds_alone": 0.38, "in_the_pure_crystal": 36}, "2 THz": {"by_the_defects": 1.5, "by_their_mass_alone": 0.46, "by_their_bonds_alone": 1.3, "in_the_pure_crystal": 63}, "3 THz": {"by_the_defects": 5.6, "by_their_mass_alone": 3.4, "by_their_bonds_alone": 5.3, "in_the_pure_crystal": 130}, "4 THz": {"by_the_defects": 19, "by_their_mass_alone": 15, "by_their_bonds_alone": 22, "in_the_pure_crystal": 210}, "6 THz": {"by_the_defects": 28, "by_their_mass_alone": 9.7, "by_their_bonds_alone": 44, "in_the_pure_crystal": 320}}}, "lowest_resonance": {"frequency_THz": 5.2}, "the_guest's_neighbours": [{"to": "4 O", "distance_Å": 2.03, "stretching_constant_eV_per_Å2": 9.7}, {"to": "2 O", "distance_Å": 2.07, "stretching_constant_eV_per_Å2": 7.4}], "Ga's_neighbours_in_the_pure_crystal": [{"to": "3 O", "distance_Å": 1.95, "stretching_constant_eV_per_Å2": 6.1}, {"to": "1 O", "distance_Å": 2.01, "stretching_constant_eV_per_Å2": 3.3}, {"to": "2 O", "distance_Å": 2.08, "stretching_constant_eV_per_Å2": 1.2}], "principal_stiffnesses_against_moving_that_atom_alone_eV_per_Å2": {"Rh": [30.6, 36.8, 37.9], "Ga in the pure crystal": [13.7, 18.4, 19.8]}}, "HSE06": {"mean_conductivity_at_300_K_W_per_m_K": {"pure": 16.4, "1e17 per cm³": 16.4, "1e18 per cm³": 16.4, "1e19 per cm³": 16.4, "1e20 per cm³": 16.0, "1e21 per cm³": 13.2}, "defects_per_cm3_that_lower_it_by": {"a tenth": 4.1e+20, "half": "over 1e21"}, "with_1e20_defects_per_cm3": {"fall_at_300_K_percent": 2.9, "added_thermal_resistivity_at_300_K_m_K_per_kW": 1.8, "conductivity_at_300_K_with_part_of_the_scattering_W_per_m_K": {"the change of mass alone": 16.1, "the change of the bonds alone": 15.9}, "other_conductivities_W_per_m_K": {"along a, at 300 K": {"pure": 12.1, "with_defects": 11.9}, "along b, at 300 K": {"pure": 20.9, "with_defects": 20.1}, "across a and b, at 300 K": {"pure": 16.3, "with_defects": 15.9}, "at 200 K": {"pure": 27.7, "with_defects": 26.3}, "at 400 K": {"pure": 11.8, "with_defects": 11.6}, "at 600 K": {"pure": 7.61, "with_defects": 7.52}, "with boundaries that limit free paths to 20 nm, at 300 K": {"pure": 5.65, "with_defects": 5.48}, "with boundaries that limit free paths to 100 nm, at 300 K": {"pure": 9.04, "with_defects": 8.73}, "with boundaries that limit free paths to 1000 nm, at 300 K": {"pure": 13.1, "with_defects": 12.6}}, "below_which_half_of_the_heat_is_carried_by_relaxation_times_at_300_K": {"frequency_THz": {"pure": 2.2}, "free_path_nm": {"pure": 74}}, "mean_scattering_rates_of_phonons_at_300_K_per_ns": {"1 THz": {"by_the_defects": 0.11, "by_their_mass_alone": 0.019, "by_their_bonds_alone": 0.095, "in_the_pure_crystal": 21}, "1.5 THz": {"by_the_defects": 0.5, "by_their_mass_alone": 0.11, "by_their_bonds_alone": 0.44, "in_the_pure_crystal": 47}, "2 THz": {"by_the_defects": 1.7, "by_their_mass_alone": 0.46, "by_their_bonds_alone": 1.6, "in_the_pure_crystal": 82}, "3 THz": {"by_the_defects": 5.2, "by_their_mass_alone": 3.9, "by_their_bonds_alone": 5.2, "in_the_pure_crystal": 160}, "4 THz": {"by_the_defects": 22, "by_their_mass_alone": 17, "by_their_bonds_alone": 24, "in_the_pure_crystal": 280}, "6 THz": {"by_the_defects": 27, "by_their_mass_alone": 10, "by_their_bonds_alone": 46, "in_the_pure_crystal": 380}}}, "lowest_resonance": {"frequency_THz": 5.2}, "the_guest's_neighbours": [{"to": "4 O", "distance_Å": 2.02, "stretching_constant_eV_per_Å2": 10.0}, {"to": "2 O", "distance_Å": 2.06, "stretching_constant_eV_per_Å2": 7.6}], "Ga's_neighbours_in_the_pure_crystal": [{"to": "2 O", "distance_Å": 1.94, "stretching_constant_eV_per_Å2": 5.8}, {"to": "1 O", "distance_Å": 1.94, "stretching_constant_eV_per_Å2": 5.4}, {"to": "1 O", "distance_Å": 2.01, "stretching_constant_eV_per_Å2": 3.1}, {"to": "2 O", "distance_Å": 2.08, "stretching_constant_eV_per_Å2": 0.8}], "principal_stiffnesses_against_moving_that_atom_alone_eV_per_Å2": {"Rh": [32.5, 38.2, 39.6], "Ga in the pure crystal": [13.3, 17.4, 19.4]}}, "PBEsol": {"mean_conductivity_at_300_K_W_per_m_K": {"pure": 17.2, "1e17 per cm³": 17.2, "1e18 per cm³": 17.2, "1e19 per cm³": 17.1, "1e20 per cm³": 16.6, "1e21 per cm³": 13.3}, "defects_per_cm3_that_lower_it_by": {"a tenth": 3.2e+20, "half": "over 1e21"}, "with_1e20_defects_per_cm3": {"fall_at_300_K_percent": 3.6, "added_thermal_resistivity_at_300_K_m_K_per_kW": 2.2, "conductivity_at_300_K_with_part_of_the_scattering_W_per_m_K": {"the change of mass alone": 16.8, "the change of the bonds alone": 16.5}, "other_conductivities_W_per_m_K": {"along a, at 300 K": {"pure": 12.5, "with_defects": 12.1}, "along b, at 300 K": {"pure": 22.4, "with_defects": 21.4}, "across a and b, at 300 K": {"pure": 16.8, "with_defects": 16.2}, "at 200 K": {"pure": 29.1, "with_defects": 27.3}, "at 400 K": {"pure": 12.3, "with_defects": 12.0}, "at 600 K": {"pure": 7.93, "with_defects": 7.81}, "with boundaries that limit free paths to 20 nm, at 300 K": {"pure": 5.83, "with_defects": 5.62}, "with boundaries that limit free paths to 100 nm, at 300 K": {"pure": 9.48, "with_defects": 9.07}, "with boundaries that limit free paths to 1000 nm, at 300 K": {"pure": 13.8, "with_defects": 13.2}}, "below_which_half_of_the_heat_is_carried_by_relaxation_times_at_300_K": {"frequency_THz": {"pure": 2.2}, "free_path_nm": {"pure": 72}}, "mean_scattering_rates_of_phonons_at_300_K_per_ns": {"1 THz": {"by_the_defects": 0.12, "by_their_mass_alone": 0.022, "by_their_bonds_alone": 0.1, "in_the_pure_crystal": 18}, "1.5 THz": {"by_the_defects": 0.56, "by_their_mass_alone": 0.13, "by_their_bonds_alone": 0.47, "in_the_pure_crystal": 40}, "2 THz": {"by_the_defects": 2.0, "by_their_mass_alone": 0.58, "by_their_bonds_alone": 1.8, "in_the_pure_crystal": 70}, "3 THz": {"by_the_defects": 7.8, "by_their_mass_alone": 5.0, "by_their_bonds_alone": 7.9, "in_the_pure_crystal": 140}, "4 THz": {"by_the_defects": 22, "by_their_mass_alone": 14, "by_their_bonds_alone": 25, "in_the_pure_crystal": 230}, "6 THz": {"by_the_defects": 30, "by_their_mass_alone": 7.0, "by_their_bonds_alone": 48, "in_the_pure_crystal": 350}}}, "lowest_resonance": {"frequency_THz": 5.0}, "the_guest's_neighbours": [{"to": "4 O", "distance_Å": 2.02, "stretching_constant_eV_per_Å2": 10.1}, {"to": "2 O", "distance_Å": 2.05, "stretching_constant_eV_per_Å2": 8.0}], "Ga's_neighbours_in_the_pure_crystal": [{"to": "3 O", "distance_Å": 1.95, "stretching_constant_eV_per_Å2": 5.7}, {"to": "1 O", "distance_Å": 2.02, "stretching_constant_eV_per_Å2": 3.2}, {"to": "2 O", "distance_Å": 2.08, "stretching_constant_eV_per_Å2": 1.2}], "principal_stiffnesses_against_moving_that_atom_alone_eV_per_Å2": {"Rh": [31.5, 37.8, 39.2], "Ga in the pure crystal": [12.6, 16.7, 18.4]}}}, "agreement": "At 300 K, 1e20 of these defects per cm³ lower the mean conductivity by 3.4% in r²SCAN, 2.9% in HSE06 and 3.6% in PBEsol. So the methods roughly agree on the added resistivity, whose largest value is 1.21 times the smallest. Beside that of the Ga that it replaces, the guest's mean stiffness is 103% higher in r²SCAN, 120% higher in HSE06 and 127% higher in PBEsol. In every method the change of the bonds alone scatters more than that of mass. The lowest resonance is at 5.2 THz in r²SCAN, 5.2 THz in HSE06 and 5.0 THz in PBEsol.", "structure": {"host": {"cell_in_Å": {"r²SCAN": {"a": 12.276, "b": 3.047, "c": 5.822, "β": 103.8}, "HSE06": {"a": 12.285, "b": 3.042, "c": 5.807, "β": 103.736}, "PBEsol": {"a": 12.273, "b": 3.049, "c": 5.811, "β": 103.733}}, "sites_in_r²SCAN": [["Ga", "4i", 0.0907, 0.0, 0.295], ["Ga", "4i", 0.3412, 0.0, 0.1853], ["O", "4i", 0.1647, 0.0, 0.6094], ["O", "4i", 0.1733, 0.0, 0.0629], ["O", "4i", 0.4963, 0.0, 0.7561]], "starting_structure": "a measured one from the Crystallography Open Database"}, "the_guest's_place_in_r²SCAN_as_fractions_of_the_cell": [0.339, 0.0, 0.171], "nearby_atoms_in_r²SCAN_in_Å_from_the_guest_with_x_along_a_and_y_in_the_plane_of_a_and_b": [["Rh", 0.0, 0.0, 0.0], ["O", -1.92, 0.0, -0.64], ["O", 1.97, 0.0, 0.48], ["O", -0.37, 1.57, 1.24], ["O", -0.37, -1.57, 1.24], ["O", 0.17, -1.57, -1.34], ["O", 0.17, 1.57, -1.34], ["Ga", 0.01, 3.07, 0.08], ["Ga", 0.01, -3.07, 0.08], ["Ga", -1.73, -1.54, -2.03], ["Ga", -1.73, 1.54, -2.03], ["Ga", -3.22, 0.0, 0.71], ["Ga", 0.13, -1.52, 3.01], ["Ga", 0.13, 1.52, 3.01], ["Ga", 2.94, -1.54, 0.72], ["Ga", 2.93, 1.54, 0.72]]}, "notes": {"on all the methods": ["These values are for this defect alone, spread at random, with no clusters or precipitates. The higher concentrations may be far more than the crystal can dissolve.", "Spin–orbit coupling is left out.", "In r²SCAN, the added resistivity at 1e20 per cm³ changes by 3.1% without the finest mesh of wavevectors, by relaxation times, and by 8.6% if the second neighbours' own force constants come from the strain alone.", "One of the pure crystal's shear moduli can be found from its long waves in two ways, which elasticity requires to agree. As speeds of sound, they differ by 8% in r²SCAN, probably from errors in the supercell's most distant force constants. ", "The pure crystal's own force constants and scattering rates were calculated once beforehand, in 1,291 core-hours, which the runs below leave out."]}, "run_times": ["r²SCAN relaxation in VASP (90 atoms): 1,092 s on 16 vCPUs (AMD EPYC).", "r²SCAN force constants in VASP, 5 runs (90 atoms): 1,534 to 2,492 s each on 16 vCPUs (AMD EPYC, Intel Xeon).", "the change in the force constants, and the supercell's stability, 4 runs: 2 s each on 4 vCPUs (AMD EPYC).", "r²SCAN relaxation in VASP (160 atoms): 3,003 s on 32 vCPUs (AMD EPYC).", "r²SCAN force constants in VASP, 5 runs (160 atoms): 1,902 to 2,389 s each on 32 vCPUs (AMD EPYC, Intel Xeon).", "the T-matrix, and the Boltzmann equation in phono3py, 3 runs: 108 to 164 s each on 16 vCPUs (AMD EPYC, Intel Xeon).", "the scattering's phase shifts, for any resonances, 3 runs: 56 to 67 s each on 16 vCPUs (AMD EPYC, Intel Xeon).", "HSE06 relaxation in VASP (90 atoms): 1,671 s on 32 vCPUs (Intel Xeon).", "HSE06 force constants in VASP, 5 runs (90 atoms): 2,846 to 3,272 s each on 32 vCPUs (Intel Xeon).", "PBEsol relaxation in VASP (90 atoms): 546 s on 16 vCPUs (AMD EPYC).", "PBEsol force constants in VASP (90 atoms): 2,656 s on 16 vCPUs (AMD EPYC)."]}